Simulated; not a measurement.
{"formula": "EuPO4", "space_group": "P2_1/c", "property": "the elastic constants, and the bulk, shear and Young's moduli", "method": {"name": "small strains, starting from the crystal as relaxed in BEEF-vdW", "program": "VASP 6.6.1", "run_in": "BEEF-vdW", "as_run": ["VASP strained the relaxed crystal, in BEEF-vdW."], "in_general": "The cell is strained slightly along each independent direction, its atoms are relaxed, and the elastic constants are read from the stresses, in the ground state's own method and magnetic order. The moduli are Hill's means for a dense polycrystal at 0 K. They say how a perfect crystal gives at first, and nothing of when it yields or breaks. Our DFT code, VASP or ABINIT gives the forces and stresses, and our own scripts fit the constants to them. Outside our DFT code they also relax the atoms, and they correct VASP's stress for its cutoff.", "caveats": ["The ground state's runs didn't search the filling of the open d or f shell, so a state of lower energy, perhaps with a gap, may have been missed."]}, "notes": ["VASP strained the relaxed crystal, in BEEF-vdW."], "values": {"bulk_modulus_in_GPa": null, "shear_modulus_in_GPa": null, "Young's_modulus_in_GPa": null}, "structure": {"cell": {"a": 6.505, "b": 7.063, "c": 8.227, "beta": 126.1}, "sites": [["Eu", "4e", 0.1862, 0.1578, 0.2838], ["P", "4e", 0.3061, 0.6617, 0.1952], ["O", "4e", 0.1192, 0.6682, 0.6169], ["O", "4e", 0.1885, 0.5065, 0.2496], ["O", "4e", 0.336, 0.6016, 0.0291], ["O", "4e", 0.4183, 0.2108, 0.1267]], "relaxed_in": "BEEF-vdW", "starting_structure": "a measured one from the Crystallography Open Database"}, "notes_on_the_results": {"notes": ["Stiffness: no result. A strained cell's calculation didn't finish."]}, "run_times": {"this_calculation": ["The learned potential PET-OMat, finite-difference Hessian to precondition DFT's relaxation, 6 runs (24 atoms): 10 to 14 s each on 4 vCPUs (AMD EPYC), summing to 74 s.", "VASP, BEEF-vdW relaxation in a fixed cell for the elastic constants, 4 runs (24 atoms, 392 k-points, spin-polarised): from 79 min to 2.8 h (both of those: 4 steps) on 32 vCPUs, summing to 7.5 h.", "VASP, BEEF-vdW relaxation in a fixed cell for the elastic constants, unfinished (24 atoms, 392 k-points, spin-polarised): 5.0 h on 32 vCPUs (AMD EPYC).", "Together these used 401 vCPU-hours."]}}